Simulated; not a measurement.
{"material": "amorphous Ga₀.₆La₀.₄O₁.₅ on 4H-SiC", "family": "amorphous insulators on GaN and silicon carbide", "design": {"channel": "4H-SiC", "host": "Ga", "guest": "La", "share": 0.4, "nitrogen": 0}, "what": "band alignment of amorphous Ga₀.₆La₀.₄O₁.₅ on 4H-SiC(0001)", "method": "The line-up is the mean of 10 stacks in r²SCAN, and the insulator's edges are the median of 6 vibrating cells in dielectric-dependent PBE0. All were quenched with the learned potential PET-MAD. The channel's edges are HSE06's, with spin–orbit coupling. The code is our DFT code, but for the channel's lattice and spin–orbit shift and the permittivity, which are VASP's. The interfaces are abrupt, with no interlayer. A stack has a gap if r²SCAN gives it over 0.3 eV at its one k-point. The others are averaged in, and the barriers are unsound if they are the majority. The optical permittivity is from r²SCAN in VASP.", "check_against_measurements": {"summary": "Barriers for holes were compared with 18 photoemission values from three groups, mostly of simple oxides on GaN. A change of insulator within one group's values was 0.63 eV off, against 1.03 eV for predicting no change, but among the metal oxides alone it was hardly better than predicting no change. Barriers for electrons failed the same check (1.6 eV off, no better than no change), and oxynitrides, the interface's own dipole and the other properties are unchecked.", "properties": {"barrier for holes": {"bar": "missed, with an error in a change of 0.63 eV, where 0.5 was allowed and predicting no change gives 1.03", "least_change_taken_as_resolved": "0.65 eV"}}, "failed": {"barrier for electrons": "an error in a change of 1.63 eV, against a bar of 0.50 and 1.60 for predicting no change"}}, "known_limit": "Against 12 measured cases on GaN and SiC, ten of this method's conduction edges were within about 0.8 eV, as often high as low. MgO's was about 3 eV too low, and that of an oxide of Al and Ti 1.5 eV too high. So a change in the barrier for electrons between insulators was no better than predicting none.", "caveats": ["By our own rule, a cell is partly crystallised if its cations' strongest Bragg peak is over half a perfect crystal's. Glassy ones have 0.15 to 0.4 of it, and some lie between.", "The hybrid's gaps of these glasses can miss those of real films by about 2 eV either way. Silica's is 9.9 eV against a measured 8.9 (Afanas'ev and Stesmans, 2000), and MgO's barriers on GaN are 2.3 eV for holes and 0.1 for electrons, against a measured 1.2 and 2.8 (Supardan and colleagues, 2019)."], "percent_of_stacks_with_a_gap": 90.0, "channel_gap_ev": 3.137, "values": {"electron_barrier_ev": -0.168, "hole_barrier_ev": 2.227, "insulator_gap_ev": 5.196, "density_g_cm3": 5.375, "optical_permittivity": 3.59}, "standard_errors_of_sampling": {"electron_barrier_ev": 0.124, "hole_barrier_ev": 0.138, "insulator_gap_ev": 0.093, "density_g_cm3": 0.039, "optical_permittivity": 0.025}, "partly_crystallised_but_counted_with_the_rest": {"stacks": "0 of 10", "cells_of_the_glass": "0 of 6"}, "definitions": "The barrier for holes is the channel's valence edge less the insulator's, and that for electrons is the insulator's conduction edge less the channel's. By our own rule, the glass's valence edge passes over one filled level for every 20 anions, which in oxides usually puts it 0.2 to 0.7 eV under the highest, and with nitrogen can put it further. Its conduction edge passes over up to as many empty levels that are spread over fewer than ten atoms.", "run_times": ["r²SCAN and HSE06 on the channel's crystal in our DFT code (8 atoms): 8 s on 16 vCPUs (Intel Xeon).", "melt, quench and vibrations of the glass with PET-MAD, 6 runs (105 atoms): 949 to 1,960 s each on 4 vCPUs (AMD EPYC, Intel Xeon).", "r²SCAN relaxation of the glass in our DFT code, 6 runs (105 atoms): 133 to 322 s each on 16 vCPUs (AMD EPYC).", "levels of the glass in our DFT code, once with HSE06 and twice with dielectric-dependent PBE0, 6 runs (105 atoms): 443 to 688 s each on 16 vCPUs (AMD EPYC, Intel Xeon).", "melt and quench of the insulator on the channel with PET-MAD, 10 runs (280 atoms): 864 to 2,661 s each on 16 vCPUs (AMD EPYC, Intel Xeon).", "r²SCAN relaxation of the stack in our DFT code, 10 runs (376 atoms): 173 to 838 s each on 16 vCPUs (Intel Xeon)."]}